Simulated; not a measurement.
{"formula": "Sb2Se3", "space_group": "Pnma", "property": "the optical frequencies, with the atoms that move in each", "method": {"name": "lattice dynamics at Γ, starting from the crystal as relaxed in r²SCAN+D3", "program": "our DFT code", "run_in": "r²SCAN+D3", "as_run": ["Our DFT code calculated the vibrations at Γ by perturbation theory in r²SCAN+D3, for the relaxed crystal."], "in_general": "The harmonic frequencies at the zone centre of the primitive cell are calculated in the ground state's own method and magnetic order, for a metal or an insulator. They leave out the longitudinal shift, anharmonicity and the rest of the zone, so they can't show that a crystal is stable. Against 15 or more crystals' measurements, r²SCAN's and HSE06's highest frequency was typically 2 or 3% off, more if soft. Our DFT code gives the force constants, or VASP the forces on displaced atoms, from which our own scripts take them. The scripts impose the crystal's symmetry and the acoustic sum rule, and find the modes."}, "notes": ["Our DFT code calculated the vibrations at Γ by perturbation theory in r²SCAN+D3, for the relaxed crystal."], "caution": "Some of these results are doubtful; see the notes after them.", "values": {"lowest_optical_vibration_at_Γ_in_cm⁻¹": 18, "highest_vibration_at_Γ_without_the_longitudinal_shift_in_cm⁻¹": 232}, "structure": {"cell": {"a": 12.003, "b": 3.985, "c": 11.593}, "sites": [["Sb", "4c", 0.0305, 0.25, 0.1709], ["Sb", "4c", 0.3552, 0.25, 0.9616], ["Se", "4c", 0.053, 0.25, 0.6286], ["Se", "4c", 0.2104, 0.25, 0.3062], ["Se", "4c", 0.3721, 0.25, 0.5542]], "relaxed_in": "r²SCAN+D3", "starting_structure": "a measured one from the Crystallography Open Database"}, "notes_on_the_results": {"notes": ["Optical vibrations at Γ in cm⁻¹, each with the element that has the largest share of its kinetic energy: 18 (58% Sb), 30 (54% Sb), 36 (53% Sb), 40 (70% Sb), 42 (90% Sb), 44 (89% Sb), 44 (75% Sb), 49 (81% Sb), 50 (80% Sb), 52 (56% Se), 54 (51% Se), 54 (74% Sb), 54 (75% Sb), 60 (62% Sb), 62 (64% Sb), 63 (59% Sb), 72 (55% Sb), 82 (61% Se), 85 (53% Sb), 87 (67% Se), 91 (52% Sb), 91 (58% Se), 92 (70% Se), 98 (59% Se), 100 (56% Sb), 102 (75% Se), 103 (67% Se), 111 (98% Se), 114 (98% Se), 116 (96% Se), 118 (95% Se), 126 (98% Se), 127 (98% Se), 130 (87% Se), 131 (89% Se), 132 (89% Se), 133 (89% Se), 150 (72% Se), 151 (73% Se), 153 (77% Se), 154 (78% Se), 161 (86% Se), 164 (85% Se), 174 (71% Se), 176 (69% Se), 186 (75% Se), 187 (51% Se), 187 (52% Se), 192 (74% Se), 196 (68% Se), 204 (65% Se), 207 (61% Se), 211 (64% Se), 214 (59% Se), 214 (58% Se), 226 (56% Se), 232 (58% Se). In a polar crystal these are the transverse frequencies.", "The lowest frequency is too near zero to tell whether the crystal would distort, since for such a vibration a real one under 20 cm⁻¹ can't be told from an imaginary one.", "Each element's frequency in cm⁻¹, if one of its atoms moved in every primitive cell, all in step, with the other atoms held, as a root mean square over sites and directions: Sb 115 and Se 137. That leaves out the forces between an atom and its own copies, the nearest 4.0 Å away, so an atom that moved alone could be far faster. The root mean square of all the frequencies at Γ, with the three acoustic ones as zero, is 129 cm⁻¹."], "on_the_method": {"caveats": ["The lowest frequency is too near zero to tell whether the crystal would distort, since for such a vibration a real one under 20 cm⁻¹ can't be told from an imaginary one."]}}, "run_times": {"this_calculation": ["Our DFT code, r²SCAN+D3 DFPT Γ-point phonons with their ground state, 2 runs (20 atoms): 22 min (40 k-points) and 86 min (162 k-points) on 16 vCPUs (Intel Xeon)."]}}